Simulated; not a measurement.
{"formula": "Sr2InNbO6", "space_group": "P2_1/c", "property": "surface energy and band edges", "of": {"face": "(0 0 1)", "terminations": ["2 O, with InNb at 0.30 Å beneath it as cut", "O, with 2 Sr at 0.09 Å beneath it as cut"]}, "method": {"name": "r²SCAN on a slab, with HSE06 for the band edges that are marked so", "program": "dft", "known_error": "In our tests on ten faces, ionisation energies were on average 0.4 eV off in HSE06 and 0.8 in r²SCAN, and up to 1.1 and 1.7 too low (MgO), and seven faces' affinities 0.3 and 0.4 eV off on average, and up to 0.9 and 1.2; the surface energy is untested."}, "notes": ["The band edges are the crystal's own, and leave out the face's states in the gap, which either side may hold.", "The cut breaks 18.1 Sr–O (2.54 to 2.86 Å), 3.0 In–O (2.15 Å) and 3.0 Nb–O (1.99 Å) bonds per nm², for the two new faces together.", "The slab's two sides differ, so its energy and stress are their means, and any pair of numbers is in the order of the terminations.", "The slab is bare and stoichiometric. A learned potential (PET-OMat) chose its cut and starting positions, from which r²SCAN relaxed it, with its middle held. A reconstruction may have been missed.", "The remaining notes are on the crystal's structure and ground state.", "In a wide-gap oxide of Ti, V, Nb, Ta, Mo or W, the gap in r²SCAN is typically 0 to 15% below the measured edge of absorption, by our tests."], "caution": "The crystal's structure or ground state is in some doubt; see the notes after the results.", "values": {"mean_surface_energy_J_per_m2": 1.21, "ionisation_energy_eV": [6.29, 4.51], "electron_affinity_eV": [2.06, 0.29], "ionisation_energy_hse06_eV": [6.94, 5.21], "electron_affinity_hse06_eV": [1.66, -0.07], "filled_surface_states_above_valence_top_eV": 0.64, "mean_tensile_surface_stress_averaged_over_directions_N_per_m": 1.4, "outer_atoms_move_out_from_slab_middle_A": [{"O": -0.09}, {"O": 0.01}]}, "structure": {"cell": {"a": 5.734, "b": 5.769, "c": 9.947, "beta": 125.29}, "sites": [["Sr", "4e", 0.2435, 0.0303, 0.7496], ["In", "2a", 0, 0, 0], ["Nb", "2d", 0.5, 0, 0.5], ["O", "4e", 0.1909, 0.206, 0.4646], ["O", "4e", 0.2579, 0.7257, 0.4623], ["O", "4e", 0.33, 0.0162, 0.2605]], "relaxed_in": "r²SCAN", "starting_structure": "a measured one from the Crystallography Open Database", "slab": {"atoms": 60, "thickness_A": 24.4, "surface_cell": {"a": 5.73, "b": 5.77, "gamma": 90.0}}}, "ground_state": {"method": "r²SCAN", "program": "dft", "energy_above_hull_meV_per_atom": 0, "magnetic_order": "none"}, "notes_on_the_results": {"notes": ["The remaining notes are on the crystal's structure and ground state.", "Learned potentials relaxed some other structures of this formula and put them higher, and DFT didn't calculate them, so one may still be lower."]}, "run_times": {"this_property": ["The learned potential PET-OMat, first guess at the structure, which DFT may not use (20 atoms): 10 s on 4 vCPUs (AMD EPYC).", "The learned potential PET-OMat, screening and relaxations of candidate slabs, 4 runs (at most 128 atoms): from 69 s (1 face) to 8.8 min (14 faces) on 16 vCPUs (Intel Xeon), summing to 14 min.", "r²SCAN relaxation in a fixed cell, 8 runs (cell with vacuum): from 32 s (40 atoms, 9 k-points, 7 steps) to 65 s (60 atoms, 6 k-points, 9 steps) on 16 vCPUs (AMD EPYC), summing to 5.9 min.", "r²SCAN single point, 10 runs (cell with vacuum): from 18 s (40 atoms, 9 k-points) to 52 s (60 atoms, 16 k-points) on 16 vCPUs (AMD EPYC), summing to 6.3 min.", "r²SCAN single point, 6 runs: from 10 s (20 atoms, 48 k-points) to 43 s (40 atoms, 6 k-points, cell with vacuum) on 4 vCPUs (AMD EPYC), summing to 2.8 min.", "r²SCAN single point with band energies, 4 runs (60 atoms, cell with vacuum): from 82 s (12 k-points, bands at 22 k-points) to 2.0 min (12 k-points, bands at 29 k-points) on 16 vCPUs (AMD EPYC), summing to 6.8 min.", "r²SCAN single point with band energies, 2 runs (20 atoms, bands at 1 k-point): 11 s (24 k-points) and 13 s (36 k-points) on 4 vCPUs (AMD EPYC).", "HSE06 single point with band energies (20 atoms, 24 k-points, bands at 5 k-points): 30 s on 16 vCPUs (AMD EPYC).", "HSE06 single point, 4 runs (40 atoms, cell with vacuum): from 11 min to 14 min (both of those: 6 k-points) on 16 vCPUs (AMD EPYC), summing to 49 min.", "Together these used 22 vCPU-hours.", "These runs were for 4 cuts of its faces together."]}}